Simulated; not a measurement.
{"series": "Responses to fields and strains: Hf0.5Zr0.5O2 with 4 La on cation sites and 2 anion vacancies, in a cell of 32 formula units, as a (001) film", "what_changes": "the strain", "about": "These values are gathered from the members' own records, and the series may have further members that aren't given here. A pair of members is compared in the methods that have both. The methods disagree on it if two put it in opposite orders, each by more than any stated margin, and it's otherwise too close to tell if one is within that margin. Signs are counted likewise. A percentage is null where the mean size is within the margin. Agreement between methods doesn't show that they're right.", "quantities": [{"quantity": "the polar phase's static permittivity normal to the film", "methods_and_checks": ["DFT, for one domain at 0 K, from structures that the learned potential PET-MAD proposed. Each functional has its own relaxations. Against measurements, the static permittivity of stress-free cells in r²SCAN+rVV10 had errors of −31 to +145% (8 values) in HfO2 and its alloys and −11 to +27% (6 values) in ZrO2 and its alloys."], "members": [{"member": "-2%", "note": "No value in r²SCAN+rVV10. It distorted past our own limits for counting it as that phase, or changed its variant."}, {"member": "0%", "note": "In LDA the polar cell lies 26% of the way from the pure phase to the antipolar phase, so its piezoelectric constants can be far from an undistorted one's.", "r²SCAN+rVV10": 30.9, "r²SCAN": 31.5, "PBEsol": 32.8, "LDA": 35.5}, {"member": "2%", "note": "In every method the polar cell lies 31 to 35% of the way from the pure phase to the tetragonal phase, so its piezoelectric constants can be far from an undistorted one's.", "r²SCAN+rVV10": 31.9, "r²SCAN": 34.5, "PBEsol": 35.4, "LDA": 32.3}], "agreement": {"margin": 0.3, "all methods": {"on_each_member's_sign": {"agree": 2, "disagree": 0}, "on_each_pair's_order": {"agree": 0, "disagree": 1}}, "r²SCAN against r²SCAN+rVV10": {"on_each_member's_sign": {"agree": 2, "disagree": 0}, "on_each_pair's_order": {"agree": 1, "disagree": 0}, "mean_absolute_difference_as_percent_of_the_mean_size": 5.1, "mean_absolute_difference_in_changes_between_members_as_percent_of_their_mean_size": 200.0}, "PBEsol against r²SCAN+rVV10": {"on_each_member's_sign": {"agree": 2, "disagree": 0}, "on_each_pair's_order": {"agree": 1, "disagree": 0}, "mean_difference": 2.7, "mean_absolute_difference_as_percent_of_the_mean_size": 8.6, "mean_absolute_difference_in_changes_between_members_as_percent_of_their_mean_size": 160.0}, "LDA against r²SCAN+rVV10": {"on_each_member's_sign": {"agree": 2, "disagree": 0}, "on_each_pair's_order": {"agree": 0, "disagree": 1}, "mean_difference": 2.5, "mean_absolute_difference_as_percent_of_the_mean_size": 8.0, "mean_absolute_difference_in_changes_between_members_as_percent_of_their_mean_size": 420.0}}}, {"quantity": "the polar phase's e33, in C/m²", "methods_and_checks": ["DFT, for one domain at 0 K, from structures that the learned potential PET-MAD proposed. Each functional has its own relaxations. Signs are for an axis along the polarisation, as counted from the fluorite structure. This quantity wasn't checked against measurements in HfO2 or ZrO2."], "members": [{"member": "-2%", "note": "No value in r²SCAN+rVV10. It distorted past our own limits for counting it as that phase, or changed its variant."}, {"member": "0%", "note": "In LDA the polar cell lies 26% of the way from the pure phase to the antipolar phase, so its piezoelectric constants can be far from an undistorted one's.", "r²SCAN": -0.49, "PBEsol": -0.57, "LDA": -0.62}, {"member": "2%", "note": "In every method the polar cell lies 31 to 35% of the way from the pure phase to the tetragonal phase, so its piezoelectric constants can be far from an undistorted one's.", "r²SCAN": -1.32, "PBEsol": -1.25, "LDA": -1.23}]}, {"quantity": "the polar phase's d33 with its plane clamped, in pm/V", "methods_and_checks": ["DFT, for one domain at 0 K, from structures that the learned potential PET-MAD proposed. Each functional has its own relaxations. Signs are for an axis along the polarisation, as counted from the fluorite structure. This quantity wasn't checked against measurements in HfO2 or ZrO2."], "members": [{"member": "-2%", "note": "No value in r²SCAN+rVV10. It distorted past our own limits for counting it as that phase, or changed its variant."}, {"member": "0%", "note": "In LDA the polar cell lies 26% of the way from the pure phase to the antipolar phase, so its piezoelectric constants can be far from an undistorted one's.", "r²SCAN": -1.46, "PBEsol": -1.73, "LDA": -1.86}, {"member": "2%", "note": "In every method the polar cell lies 31 to 35% of the way from the pure phase to the tetragonal phase, so its piezoelectric constants can be far from an undistorted one's.", "r²SCAN": -4.93, "PBEsol": -4.93, "LDA": -3.94}]}, {"quantity": "the monoclinic phase's static permittivity normal to the film, with its long axis (when stress-free) along the film's normal and its twofold axis in the film's plane", "methods_and_checks": ["DFT, for one domain at 0 K, from structures that the learned potential PET-MAD proposed. Each functional has its own relaxations. Against measurements, the static permittivity of stress-free cells in r²SCAN+rVV10 had errors of −31 to +145% (8 values) in HfO2 and its alloys and −11 to +27% (6 values) in ZrO2 and its alloys."], "members": [{"member": "-2%", "r²SCAN+rVV10": 17.6, "r²SCAN": 17.6, "PBEsol": 17.9, "LDA": 17.9}, {"member": "0%", "r²SCAN+rVV10": 17.1, "r²SCAN": 17.6, "PBEsol": 17.7, "LDA": 16.8}], "agreement": {"margin": 0.2, "all methods": {"on_each_member's_sign": {"agree": 2, "disagree": 0}, "on_each_pair's_order": {"agree": 0, "disagree": 0, "too_close_to_tell": 1}}, "r²SCAN against r²SCAN+rVV10": {"on_each_member's_sign": {"agree": 2, "disagree": 0}, "on_each_pair's_order": {"agree": 0, "disagree": 0, "too_close_to_tell": 1}, "mean_difference": 0.25, "mean_absolute_difference_as_percent_of_the_mean_size": 1.4, "mean_absolute_difference_in_changes_between_members_as_percent_of_their_mean_size": 100.0}, "PBEsol against r²SCAN+rVV10": {"on_each_member's_sign": {"agree": 2, "disagree": 0}, "on_each_pair's_order": {"agree": 0, "disagree": 0, "too_close_to_tell": 1}, "mean_difference": 0.45, "mean_absolute_difference_as_percent_of_the_mean_size": 2.6, "mean_absolute_difference_in_changes_between_members_as_percent_of_their_mean_size": 60.0}, "LDA against r²SCAN+rVV10": {"on_each_member's_sign": {"agree": 2, "disagree": 0}, "on_each_pair's_order": {"agree": 1, "disagree": 0}, "mean_difference": 0.0, "mean_absolute_difference_as_percent_of_the_mean_size": 1.7, "mean_absolute_difference_in_changes_between_members_as_percent_of_their_mean_size": 120.0}}}, {"quantity": "the tetragonal phase's static permittivity normal to the film, with its fourfold axis in the film's plane", "methods_and_checks": ["DFT, for one domain at 0 K, from structures that the learned potential PET-MAD proposed. Each functional has its own relaxations. Against measurements, the static permittivity of stress-free cells in r²SCAN+rVV10 had errors of −31 to +145% (8 values) in HfO2 and its alloys and −11 to +27% (6 values) in ZrO2 and its alloys."], "members": [{"member": "0%", "note": "In every method the tetragonal cell has distorted with the cell's own period, and only 24 to 38% of the Hf and Zr that could have eight bonds keep them. That can halve its permittivity.", "r²SCAN+rVV10": 30.1, "r²SCAN": 31.2, "PBEsol": 32.3, "LDA": 32.0}, {"member": "2%", "note": "In every method the tetragonal cell has distorted with the cell's own period, and only 14 to 33% of the Hf and Zr that could have eight bonds keep them. That can halve its permittivity.", "r²SCAN+rVV10": 36.7, "r²SCAN": 42.5, "PBEsol": 43.3, "LDA": 33.6}], "agreement": {"margin": 0.3, "all methods": {"on_each_member's_sign": {"agree": 2, "disagree": 0}, "on_each_pair's_order": {"agree": 1, "disagree": 0}}, "r²SCAN against r²SCAN+rVV10": {"on_each_member's_sign": {"agree": 2, "disagree": 0}, "on_each_pair's_order": {"agree": 1, "disagree": 0}, "mean_difference": 3.45, "mean_absolute_difference_as_percent_of_the_mean_size": 10.3, "mean_absolute_difference_in_changes_between_members_as_percent_of_their_mean_size": 71.2}, "PBEsol against r²SCAN+rVV10": {"on_each_member's_sign": {"agree": 2, "disagree": 0}, "on_each_pair's_order": {"agree": 1, "disagree": 0}, "mean_difference": 4.4, "mean_absolute_difference_as_percent_of_the_mean_size": 13.2, "mean_absolute_difference_in_changes_between_members_as_percent_of_their_mean_size": 66.7}, "LDA against r²SCAN+rVV10": {"on_each_member's_sign": {"agree": 2, "disagree": 0}, "on_each_pair's_order": {"agree": 1, "disagree": 0}, "mean_difference": -0.6, "mean_absolute_difference_as_percent_of_the_mean_size": 7.5, "mean_absolute_difference_in_changes_between_members_as_percent_of_their_mean_size": 75.8}}}]}